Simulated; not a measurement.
{"formula": "Sr2BiScO6", "space_group": "R-3", "property": "electronic permittivity and Born charges", "method": {"name": "HSE06 perturbation theory, with the ions held, on the structure from r²SCAN", "program": "dft", "known_error": "In our tests of HSE06 on 19 crystals without moments, the electronic permittivity was typically 2% from the measured one, and at worst 35% too low."}, "notes": ["The indices and the reflectance, at normal incidence, hold well below the gap and above the vibrations, and the polarisability is by Clausius and Mossotti's relation. A single permittivity is a mean over directions, and the single index and the reflectance follow from the mean electronic permittivity. The principal indices are listed lowest first, and the birefringence is their spread.", "Tensors have x along a and y in the plane of a and b, and a Born tensor is that of the atom at its site's listed position, with a row for each direction of the field.", "The values leave out spin–orbit coupling.", "The remaining notes are on the crystal's structure and ground state.", "The gap in r²SCAN is typically 20 to 30% too narrow, by our tests."], "caution": "Some of these results are doubtful; see the notes after them.", "structure": {"cell": {"a": 5.833, "c": 14.091}, "sites": [["Sr", "6c", 0, 0, 0.2496], ["Bi", "3a", 0, 0, 0], ["Sc", "3b", 0, 0, 0.5], ["O", "18f", -0.0012, 0.4322, 0.2496]], "relaxed_in": "r²SCAN", "starting_structure": "a calculated one from the Alexandria database"}, "values": {"electronic_permittivity": 4.09, "refractive_index": 2.02, "principal_refractive_indices": [2.007, 2.031, 2.031], "birefringence": 0.023, "reflectance_below_the_gap": 0.115, "electronic_polarisability_Å3_per_formula_unit": 16.8, "electronic_permittivity_tensor": [[4.12, 0, 0], [0, 4.12, 0], [0, 0, 4.03]], "born_charges_e": [{"site": "Sr", "mean": 2.5, "tensor": [[2.56, -0.06, 0], [0.06, 2.56, 0], [0, 0, 2.38]]}, {"site": "Bi", "mean": 4.93, "tensor": [[4.95, -0.28, 0], [0.28, 4.95, 0], [0, 0, 4.89]]}, {"site": "Sc", "mean": 4.52, "tensor": [[4.59, 0.57, 0], [-0.57, 4.59, 0], [0, 0, 4.4]]}, {"site": "O", "mean": -2.41, "tensor": [[-2.69, -0.48, 0.69], [-0.42, -2.2, 0.41], [0.73, 0.46, -2.34]]}]}, "ground_state": {"method": "r²SCAN", "program": "dft", "energy_above_hull_meV_per_atom": 8, "magnetic_order": "none"}, "notes_on_the_results": {"notes": ["The structure's stability wasn't tested in HSE06. In r²SCAN a vibration at Γ is imaginary, at 33i cm⁻¹.", "The remaining notes are on the crystal's structure and ground state.", "The crystal lies 8 meV per atom above another structure of this formula, one from Alexandria in space group P2_1/c."]}, "run_times": {"this_property": ["HSE06 single point (10 atoms, 3×3×3 k-mesh): 7 s on 16 vCPUs (Intel Xeon).", "HSE06 DFPT permittivity and Born charges with their ground state (10 atoms, 3×3×3 k-mesh, further k-points of its own for the field's response): 26 s on 16 vCPUs (AMD EPYC).", "Together these used 8.8 vCPU-minutes."]}}